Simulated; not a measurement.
{"material": "amorphous Si₆₀Ta₂₆Y₁₄ oxynitride with 12% N", "family": "silicate, aluminate and oxynitride glasses", "design": {"Al": 0, "Mg": 0, "Sr": 0, "La": 0, "Y": 14, "Sc": 0, "Ta": 26, "Ti": 0, "nitrogen": 12}, "nominal_atomic_percent": {"Si": 20.39, "Ta": 8.83, "Y": 4.76, "O": 58.1, "N": 7.92}, "method": "A learned potential (a NEP fitted to r²SCAN) cooled 15 melts of about 400 atoms from 3838 K at 7 K/ps in LAMMPS. Its dynamics became unstable in 1 more. Anions were kept from pairing in the melts, and any percentage of N in the name is of the anions. The densities and neighbours are the potential's, at 300 K, over the 15 that stayed amorphous. The mean coordination counts the anions around a cation, which lie within 2.1 Å of Si, 2.6 Å of Ta and 3 Å of Y, or 0.1 Å more for nitrogen. The neighbours are counted in the same way. The rest are means over small cells, which the potential quenched faster. r²SCAN in the DFT code relaxed the atoms without spin, in a cell whose volume the potential had set, and HSE06 was run on the result. A gap lies between a cell's highest filled and lowest empty levels at Γ, so tail and defect states count. The formation energy is from the elements' crystals and O₂ and N₂ molecules, with no correction. The quench is many orders of magnitude faster than any real melt's, and the glass has no hydrogen or pores, so a deposited film may be denser or lighter. This composition may crystallise, unmix or lose nitrogen when it is really melted.", "check_against_measurements": {"summary": "This method's density was compared with 56 measurements on bulk silicate, aluminate and oxynitride glasses, of which 23 were new after the potential's last refit. It was 4% low on average and 11% low at worst, in the only glass with Ta, and a change between two glasses was off by 3.7% (root mean square). Only one glass had Ti, and every one with nitrogen also had Mg, Sr, Sc, Y or La. The number density is the same quantity over the known mean mass, so it has the same errors. No deposited film was compared, and nor was any gap, formation energy or coordination number.", "properties": {"density": {"bar": "met", "least_change_taken_as_resolved": "8%"}, "number density": {"bar": "met", "least_change_taken_as_resolved": "8%"}}}, "density_g_per_cm3": {"mean": 4.137, "standard_error": 0.022}, "atoms_per_nm3": {"mean": 68.55, "standard_error": 0.369}, "mean_coordination": {"mean": 4.643, "standard_error": 0.012}, "formation_energy_ev_per_atom": {"mean": -2.758, "standard_error": 0.012}, "r2scan_gap_ev": {"mean": 3.229, "standard_error": 0.106}, "hse06_gap_ev": {"mean": 4.225, "standard_error": 0.115}, "each_glass_density_g_per_cm3": [4.179, 4.162, 4.269, 4.161, 4.063, 4.024, 3.978, 4.135, 3.992, 4.146, 4.159, 4.192, 4.211, 4.186, 4.193], "neighbours": {"Si": {"O": {"number": 3.407, "distance_angstrom": 1.633}, "N": {"number": 0.594, "distance_angstrom": 1.715}}, "Ta": {"O": {"number": 4.27, "distance_angstrom": 1.982}, "N": {"number": 0.942, "distance_angstrom": 2.007}}, "Y": {"O": {"number": 5.698, "distance_angstrom": 2.365}, "N": {"number": 0.639, "distance_angstrom": 2.486}}}, "small_cells": {"asked": 6, "relaxed": 6, "with_hse06": 6, "whose_relaxation_ended_early": 0, "with_crystalline_order": 0}, "run_times": ["a learned potential's quench at 7 K/ps in LAMMPS, 4 melts to a run, 4 runs (400 to 401 atoms): 3,691 to 4,329 s each on 4 vCPUs (AMD EPYC).", "a learned potential's quench of 6 small cells in LAMMPS (82 atoms): 302 s on 4 vCPUs (AMD EPYC).", "r²SCAN relaxation, 6 runs (77 to 82 atoms): 64 to 81 s each on 16 vCPUs (Intel Xeon).", "r²SCAN single point, 6 runs (77 to 82 atoms): 7 to 13 s each on 16 vCPUs (Intel Xeon).", "HSE06 single point, 6 runs (77 to 82 atoms): 19 to 30 s each on 16 vCPUs (Intel Xeon)."]}